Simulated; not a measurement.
{"formula": "Ag2GeTe3", "space_group": "Cmc2_1", "property": "Raman spectrum", "method": {"name": "harmonic modes at Γ, from force constants by displacements in r²SCAN+rVV10, and Born charges and Raman tensors by perturbation theory in r²SCAN, with Placzek's formula for a powder's areas at 532 nm and 300 K, off resonance", "program": "The DFT code, with our own scripts for the modes, their symmetries and their areas", "known_error": "In our tests on 40 insulators, half of 110 measured Raman lines were met within 1.4%, and nine in ten within 7%."}, "notes": ["Strongest means of largest area. Widths aren't calculated, and a narrow line may stand taller.", "Only a few kinds of bond are examined in naming a mode's motion, so it may also stretch others.", "Polar modes are given at their transverse frequencies, with only the Raman area that is scattered within about 15 cm⁻¹ of those. Their longitudinal and oblique waves scatter at other frequencies, and are left out of the lines, the total and the shares.", "Stability away from Γ wasn't calculated.", "The values leave out spin–orbit coupling.", "The remaining notes are on the crystal's structure and ground state.", "The ground state's two gaps alone don't show whether spin–orbit coupling has inverted the bands.", "r²SCAN+rVV10 puts Cu's and Ag's filled d levels too high, so such a compound's gap is typically 0.6 to 1.1 eV too narrow, and can close.", "With spin–orbit coupling a gap in r²SCAN+rVV10 is usually too narrow, unless the bands are inverted, so it needn't be nearer the real one than the gap without."], "caution": "Some of these results are doubtful; see the notes after them.", "values": {"lines_allowed_by_symmetry": 33, "strongest_line_cm-1": null, "strongest_line_percent_of_area": null, "strongest_line_efficiency_1e-9_per_cm_per_sr": null, "total_efficiency_1e-9_per_cm_per_sr": null, "lines": [{"frequency_cm-1": 19, "symmetry": "A2", "area_percent_of_strongest": null, "kinetic_energy_and_motion": "Ag 50%, Te 46%"}, {"frequency_cm-1": 24, "symmetry": "A1", "area_percent_of_strongest": null, "kinetic_energy_and_motion": "Te 48%, Ag 47%"}, {"frequency_cm-1": 28, "symmetry": "A2", "area_percent_of_strongest": null, "kinetic_energy_and_motion": "Ag 61%, Te 39%"}, {"frequency_cm-1": 29, "symmetry": "B1", "area_percent_of_strongest": null, "kinetic_energy_and_motion": "Ag 60%, Te 39%"}, {"frequency_cm-1": 45, "symmetry": "A1", "area_percent_of_strongest": null, "kinetic_energy_and_motion": "Ag 59%, Te 32%"}, {"frequency_cm-1": 46, "symmetry": "B2", "area_percent_of_strongest": null, "kinetic_energy_and_motion": "Ag 58%, Te 37%"}, {"frequency_cm-1": 46, "symmetry": "B1", "area_percent_of_strongest": null, "kinetic_energy_and_motion": "Ag 51%, Te 38%"}, {"frequency_cm-1": 53, "symmetry": "A2", "area_percent_of_strongest": null, "kinetic_energy_and_motion": "Te 47%, Ag 38%, Ge 16%"}, {"frequency_cm-1": 57, "symmetry": "B2", "area_percent_of_strongest": null, "kinetic_energy_and_motion": "Ag 43%, Te 42%"}, {"frequency_cm-1": 67, "symmetry": "A1", "area_percent_of_strongest": null, "kinetic_energy_and_motion": "Te 52%, Ge 27%, Ag 21%"}, {"frequency_cm-1": 93, "symmetry": "B1", "area_percent_of_strongest": null, "kinetic_energy_and_motion": "Ag 51%, Te 44%"}, {"frequency_cm-1": 97, "symmetry": "A2", "area_percent_of_strongest": null, "kinetic_energy_and_motion": "Te 63%, Ag 30%"}, {"frequency_cm-1": 98, "symmetry": "B2", "area_percent_of_strongest": null, "kinetic_energy_and_motion": "Ag 77%, Te 18%"}, {"frequency_cm-1": 105, "symmetry": "A1", "area_percent_of_strongest": null, "kinetic_energy_and_motion": "Ag 63%, Te 25%"}, {"frequency_cm-1": 112, "symmetry": "B2", "area_percent_of_strongest": null, "kinetic_energy_and_motion": "Te 63%, Ag 21%, Ge 16%"}, {"frequency_cm-1": 113, "symmetry": "B1", "area_percent_of_strongest": null, "kinetic_energy_and_motion": "Te 69%, Ag 30%"}, {"frequency_cm-1": 113, "symmetry": "A2", "area_percent_of_strongest": null, "kinetic_energy_and_motion": "Te 55%, Ag 44%"}, {"frequency_cm-1": 129, "symmetry": "B2", "area_percent_of_strongest": null, "kinetic_energy_and_motion": "Te 80%, Ag 19%"}, {"frequency_cm-1": 130, "symmetry": "A1", "area_percent_of_strongest": null, "kinetic_energy_and_motion": "Te 85%"}, {"frequency_cm-1": 131, "symmetry": "A2", "area_percent_of_strongest": null, "kinetic_energy_and_motion": "Te 61%, Ag 38%"}, {"frequency_cm-1": 134, "symmetry": "B1", "area_percent_of_strongest": null, "kinetic_energy_and_motion": "Te 63%, Ag 35%"}, {"frequency_cm-1": 138, "symmetry": "B2", "area_percent_of_strongest": null, "kinetic_energy_and_motion": "Te 71%, Ag 27%"}, {"frequency_cm-1": 139, "symmetry": "A1", "area_percent_of_strongest": null, "kinetic_energy_and_motion": "Te 65%, Ag 32%"}, {"frequency_cm-1": 141, "symmetry": "A2", "area_percent_of_strongest": null, "kinetic_energy_and_motion": "Te 61%, Ag 39%"}, {"frequency_cm-1": 142, "symmetry": "B1", "area_percent_of_strongest": null, "kinetic_energy_and_motion": "Te 59%, Ag 40%"}, {"frequency_cm-1": 142, "symmetry": "A1", "area_percent_of_strongest": null, "kinetic_energy_and_motion": "Te 65%, Ag 33%"}, {"frequency_cm-1": 144, "symmetry": "B2", "area_percent_of_strongest": null, "kinetic_energy_and_motion": "Te 74%, Ag 23%"}, {"frequency_cm-1": 182, "symmetry": "A1", "area_percent_of_strongest": null, "kinetic_energy_and_motion": "Ge 62%, Te 38%; stretches Ge–Te"}, {"frequency_cm-1": 190, "symmetry": "B2", "area_percent_of_strongest": null, "kinetic_energy_and_motion": "Ge 70%, Te 30%; stretches Ge–Te"}, {"frequency_cm-1": 214, "symmetry": "A1", "area_percent_of_strongest": null, "kinetic_energy_and_motion": "Ge 67%, Te 33%; stretches Ge–Te"}, {"frequency_cm-1": 215, "symmetry": "B2", "area_percent_of_strongest": null, "kinetic_energy_and_motion": "Ge 72%, Te 28%; stretches Ge–Te"}, {"frequency_cm-1": 235, "symmetry": "B1", "area_percent_of_strongest": null, "kinetic_energy_and_motion": "Ge 70%, Te 30%; stretches Ge–Te"}, {"frequency_cm-1": 237, "symmetry": "A2", "area_percent_of_strongest": null, "kinetic_energy_and_motion": "Ge 72%, Te 28%; stretches Ge–Te"}], "optical_modes_by_where_symmetry_allows_them": {"Raman": "8A2", "Raman and infrared": "9A1 + 7B1 + 9B2"}, "mean_electronic_permittivity": 13.6}, "structure": {"cell": {"a": 13.237, "b": 7.665, "c": 7.277}, "sites": [["Ag", "8b", 0.1619, 0.1603, 0], ["Ge", "4a", 0, 0.3379, 0.4751], ["Te", "4a", 0, 0.3388, 0.8473], ["Te", "8b", 0.1621, 0.1807, 0.3775]], "relaxed_in": "r²SCAN+rVV10", "starting_structure": "a calculated one from the Alexandria database"}, "ground_state": {"method": "r²SCAN+rVV10", "program": "dft", "energy_above_hull_meV_per_atom": 19, "magnetic_order": "none"}, "notes_on_the_results": {"notes": ["In r²SCAN+rVV10 the least direct gap is only 0.35 eV, under our limit of 0.7 eV, below which a response of third order depends strongly on the gap, and may not be converged. So the lines' areas are unsettled, and nothing that rests on them counts as a value.", "Its lines under 50 cm⁻¹ aren't counted among the strongest, in the shares or in the efficiencies. They lie close to the laser's own line, and their areas go nearly as the inverse square of an unsure frequency. As calculated, and in percent of the strongest line above 50 cm⁻¹, those areas are under 1 at 19, 14 at 24, 2 at 28, 7 at 29, 6 at 45, 3 at 46 and under 1 at 46 cm⁻¹.", "By the unsettled areas, the line of largest area above 50 cm⁻¹, at 130 cm⁻¹ and of symmetry A1, has an efficiency of 149104 × 10⁻⁹ per cm and steradian, and 55% of the area of all the transverse lines above 50 cm⁻¹. Together, they have 269692 × 10⁻⁹ per cm and steradian.", "In the vibration at 130 cm⁻¹, with the largest move of an atom taken as 0.1 Å, the first-order changes of length include +0.04 to +0.08 Å for Ge–Te (2.56 to 2.71 Å long, and changing most at 2.65) and −0.08 to +0.03 Å for Ag–Te (2.75 to 2.78 Å long, and changing most at 2.75).", "For the three strongest lines above 50 cm⁻¹ by the unsettled areas, the sites with at least 15% of the kinetic energy are: Te1 (44%) and Te2 (41%) in the A1 line at 130 cm⁻¹; Ge (67%) and Te2 (26%) in the A1 line at 214 cm⁻¹; Te2 (51%) and Ag (32%) in the A1 line at 139 cm⁻¹. An element's sites are numbered in the structure's order.", "With a least direct gap of only 0.35 eV in r²SCAN+rVV10, the Raman strengths are rough, and in our test a gap of 1.2 eV gave ZnO the wrong strongest line. They grow fast as a gap narrows, so any error in the gap shows in them, and a laser of 2.33 eV that is near the real gap, or above it, gives other strengths, by resonance.", "The lowest frequency is too near zero to tell whether the crystal would distort, since for such a vibration a real one under 20 cm⁻¹ can't be told from an imaginary one.", "The remaining notes are on the crystal's structure and ground state.", "Another structure of this formula, one from our own calculations in space group Cc, lies 6 meV per atom below the crystal."]}, "run_times": {"this_property": ["r²SCAN+rVV10 finite-difference Γ-point phonons with their ground state (12 atoms, 5×5×5 k-mesh): 5.6 min on 16 vCPUs (Intel Xeon).", "r²SCAN DFPT permittivity and Born charges with their ground state (12 atoms, 5×5×5 k-mesh, 539-point k-mesh for the density and further k-points of its own for the field's response): 2.7 min on 16 vCPUs (Intel Xeon).", "r²SCAN DFPT Raman tensors and χ⁽²⁾ with their ground state (12 atoms, 36 k-points, 490-point k-mesh for the density and further k-points of its own for the field's response): 80 min on 16 vCPUs (Intel Xeon).", "Together these used 24 vCPU-hours."]}}